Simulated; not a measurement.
{"material": "amorphous SiO₂/largely crystalline HfO₂ with an oxide layer of 75% Sc and 25% La", "family": "dipole layers between amorphous silica and largely crystalline hafnia", "design": {"dopant": "La", "codopant": "Sc", "share": 75}, "added_cations_1e14_per_cm2": {"La": 1.81, "Sc": 5.44}, "method": "Learned potentials made this structure. NEP89 quenched the two films, and PET-MAD relaxed them, and then, with every mass set to 25 u, melted the middle of the stack at 5000 K, held it at 3200 K for 4.5 ps, cooled it to 1400 K in 9 ps and then to 100 K, and relaxed it. r²SCAN at 500 eV (PAW, Γ point, dipole correction) then relaxed it for up to 12 steps, towards 0.12 eV/Å. Atoms tagged 0 stayed where the potentials put them, and those tagged 2 moved as one body. The undoped stacks' and crystalline oxides' values were calculated beforehand in the DFT code, with the same PAW files. A threshold shift is the vacuum step of a blank, which is the same stack with a layer of HfO₂, less this stack's.", "check_against_measurements": "This method missed its check: for six elements, differences between mean shifts were 0.32 V off, where 0.25 was allowed and predicting no change gives 0.44. That supports a large change's direction, and not its size. The other quantities are unchecked. Measured with Sc alone, in other stacks: −0.05 V for a whole film of its oxide, with fixed charge taken out (Adachi et al., ECS Transactions 11(4), 157, 2007).", "limits": "There is no silicon channel, gate metal or fixed charge, and the layer was put at the interface by hand. The potentials have no explicit long-range electrostatics. PET-MAD's energies favour large dipoles more than r²SCAN's do, so it probably exaggerates differences between layers. The slab's free faces can set its gap. The melt's height is fixed by an assumed volume for each oxide, which the added thickness mostly repeats.", "note": "This is one small glass. Its step scatters from glass to glass by 0.6 to 1.2 V, depending on the layer, so only the mean of many is a prediction. A state's shares are as the DFT code divides it among the atoms, and another division would give other shares.", "zero_of_the_shifts": "The blank only adds HfO₂ to HfO₂, which should shift nothing, yet its vacuum step lies 0.26 ± 0.05 V from that of the stack with no layer, for an unknown cause. So the zero of these shifts is unsure by about that much, and those from the blank were mostly more negative than the measured ones.", "threshold_shift_of_all_cells_V": {"mean": -0.344, "standard_error": 0.061, "cells": 128, "mean_from_the_stack_with_no_layer": -0.079}, "r2SCAN": {"vacuum_step_hafnia_less_silica_eV": -0.002, "slab_gap_eV": 3.637, "highest_filled_state_shares": {"O": 0.95, "Si": 0.0, "Hf": 0.04, "Sc": 0.01, "La": 0.0}, "lowest_empty_state_shares": {"O": 0.6, "Si": 0.37, "Hf": 0.0, "Sc": 0.0, "La": 0.02}, "threshold_shift_V": -1.616, "largest_force_left_eV_per_angstrom": 0.111, "dopants": {"La": {"effective_coordination_number": 4.36, "oxygen_bond_angstrom": 2.374, "share_of_its_oxygens_on_Si": 0.55, "share_of_its_oxygens_on_Hf": 0.55}, "Sc": {"effective_coordination_number": 4.82, "oxygen_bond_angstrom": 2.062, "share_of_its_oxygens_on_Si": 0.5, "share_of_its_oxygens_on_Hf": 0.58}}, "Si_O_Si_bridges": 40, "oxygens_on_one_Si": 16, "O_O_bonds": 0}, "structure_from_the_learned_potentials": {"cell_angstrom": [10.5, 10.5, 29.0], "elements": "O O O O O O Si Si O Si Si O Si Si O O O Si O O O O O Si O Si O O O O O O Si O O Si Si Si O Si O O O O Si O O O Si O O Si Si Si O Si O O O Si O Si O O O Si O O O Si O O O Hf O Hf O O Hf O O O O O Hf Hf O O O O O O Hf O Hf O O O O Hf O O O O O O Hf Hf Hf Hf O O Hf O O O Hf Hf O O O Hf O O O Hf Hf Hf O Hf O O O Hf Hf O O Hf O O O O O Hf Sc O O O O O Sc Sc O O La Sc O Sc O La Sc O O O", "tags": "01001011010111000000111110000110010111011001010100001110001000111111111121122112221212221211211211112221111212112222212221212222212112111211211111111111111111111111", "positions_angstrom": [[6.141, 8.973, 7.409], [2.166, 3.898, 10.881], [9.391, 1.949, 9.169], [10.166, 5.298, 6.363], [0.682, 7.765, 10.116], [6.963, 2.756, 8.521], [8.308, 3.214, 9.327], [8.872, 9.412, 15.267], [1.742, 6.793, 5.591], [4.508, 8.647, 10.509], [8.683, 5.002, 6.969], [8.939, 0.444, 11.26], [7.255, 2.866, 12.291], [5.404, 6.685, 16.423], [5.403, 3.307, 6.564], [3.148, 7.397, 7.768], [1.824, 9.548, 8.092], [3.17, 6.574, 6.363], [3.683, 3.306, 8.541], [4.172, 9.455, 9.158], [6.705, 6.221, 10.568], [3.386, 4.007, 13.386], [6.746, 7.442, 12.952], [3.541, 3.353, 10.18], [4.221, 7.009, 10.365], [0.199, 6.823, 6.113], [8.494, 9.266, 6.685], [4.538, 7.1, 5.634], [6.724, 8.22, 5.114], [3.659, 1.949, 11.0], [9.462, 5.389, 14.77], [7.877, 6.436, 6.748], [0.592, 8.653, 8.679], [1.17, 6.859, 14.87], [10.077, 9.801, 9.162], [9.03, 0.426, 9.639], [10.237, 7.929, 11.459], [7.092, 7.586, 11.37], [7.638, 0.006, 8.923], [10.133, 2.676, 13.855], [6.133, 8.76, 10.782], [3.407, 5.007, 6.615], [8.854, 4.558, 8.542], [0.011, 6.756, 12.586], [5.357, 8.448, 6.052], [5.323, 9.61, 13.722], [4.016, 9.436, 6.394], [8.768, 2.687, 18.178], [8.147, 7.855, 5.903], [7.968, 3.675, 6.283], [6.979, 1.038, 6.576], [7.304, 10.127, 7.397], [5.402, 7.988, 13.747], [5.261, 5.768, 10.006], [4.143, 7.108, 13.354], [4.506, 4.257, 7.53], [0.11, 7.644, 7.515], [5.345, 5.358, 8.444], [10.029, 2.409, 15.412], [3.329, 9.028, 7.842], [9.567, 7.525, 5.135], [6.842, 2.643, 6.911], [7.869, 3.462, 10.865], [0.162, 9.296, 12.224], [3.721, 9.402, 11.639], [9.784, 0.1, 12.602], [6.346, 3.83, 13.263], [10.128, 9.667, 16.246], [4.648, 4.463, 10.73], [10.168, 6.74, 14.273], [8.654, 7.899, 11.114], [5.604, 7.942, 15.376], [10.445, 3.618, 23.885], [3.236, 9.507, 18.511], [8.976, 8.176, 18.594], [10.444, 10.309, 22.359], [5.194, 9.19, 22.072], [3.354, 9.086, 16.534], [5.251, 6.482, 19.701], [5.193, 6.468, 21.873], [5.194, 3.939, 22.063], [6.942, 3.619, 23.882], [3.717, 2.641, 19.419], [8.694, 9.194, 22.066], [5.345, 1.383, 19.667], [6.944, 5.057, 22.353], [10.446, 6.425, 23.824], [10.442, 1.175, 23.836], [7.0, 2.626, 20.146], [1.693, 9.189, 22.067], [10.484, 5.839, 20.147], [5.258, 4.891, 18.382], [1.693, 7.716, 23.456], [3.508, 0.182, 20.189], [3.336, 4.133, 17.93], [8.695, 3.944, 22.07], [0.302, 1.352, 12.961], [1.798, 5.677, 17.868], [3.379, 5.344, 20.158], [7.083, 9.184, 18.603], [5.201, 1.218, 21.875], [8.694, 6.471, 21.87], [3.441, 8.865, 23.886], [6.912, 10.485, 20.193], [6.209, 5.564, 15.66], [1.635, 0.318, 18.31], [7.066, 3.892, 18.491], [1.694, 2.47, 23.461], [8.6, 6.541, 19.738], [5.193, 7.718, 23.459], [1.579, 3.103, 18.17], [8.511, 5.353, 18.156], [10.446, 5.055, 22.353], [3.444, 6.422, 23.828], [1.698, 6.466, 21.87], [10.442, 8.866, 23.883], [3.444, 10.303, 22.358], [10.369, 9.667, 18.255], [6.943, 6.425, 23.827], [6.944, 8.867, 23.885], [8.695, 1.223, 21.875], [1.774, 1.791, 19.71], [1.696, 3.936, 22.066], [8.516, 0.214, 18.207], [3.445, 3.616, 23.883], [3.445, 5.055, 22.353], [8.693, 7.721, 23.455], [5.195, 2.471, 23.457], [3.446, 1.174, 23.828], [8.816, 1.531, 19.849], [1.69, 1.216, 21.878], [6.974, 5.271, 20.221], [6.863, 7.802, 20.046], [6.944, 10.309, 22.36], [2.306, 2.586, 12.587], [10.272, 10.404, 20.179], [7.469, 9.736, 16.084], [8.694, 2.471, 23.462], [3.633, 7.808, 19.54], [10.493, 2.527, 20.194], [6.948, 1.176, 23.835], [8.869, 10.38, 13.914], [0.758, 3.723, 13.357], [1.826, 6.575, 19.694], [4.72, 2.919, 14.657], [7.58, 3.518, 16.237], [1.398, 8.207, 18.366], [3.856, 6.251, 16.557], [9.119, 7.929, 14.623], [3.731, 3.346, 16.242], [4.761, 0.508, 12.314], [7.575, 4.64, 14.693], [8.626, 2.888, 13.256], [3.576, 1.442, 13.641], [2.532, 5.888, 12.534], [7.539, 1.578, 16.602], [5.931, 7.399, 17.809], [5.244, 10.028, 15.775], [6.456, 1.511, 12.074], [10.262, 4.07, 17.077], [2.234, 7.334, 16.502], [5.233, 10.155, 18.136], [6.103, 2.115, 17.919], [5.847, 1.344, 15.373]]}, "structure_after_r2SCAN": {"cell_angstrom": [10.5, 10.5, 29.0], "elements": "O O O O O O Si Si O Si Si O Si Si O O O Si O O O O O Si O Si O O O O O O Si O O Si Si Si O Si O O O O Si O O O Si O O Si Si Si O Si O O O Si O Si O O O Si O O O Si O O O Hf O Hf O O Hf O O O O O Hf Hf O O O O O O Hf O Hf O O O O Hf O O O O O O Hf Hf Hf Hf O O Hf O O O Hf Hf O O O Hf O O O Hf Hf Hf O Hf O O O Hf Hf O O Hf O O O O O Hf Sc O O O O O Sc Sc O O La Sc O Sc O La Sc O O O", "tags": "01001011010111000000111110000110010111011001010100001110001000111111111121122112221212221211211211112221111212112222212221212222212112111211211111111111111111111111", "positions_angstrom": [[6.141, 8.973, 7.409], [2.274, 3.866, 10.957], [9.391, 1.949, 9.169], [10.166, 5.298, 6.363], [0.819, 7.743, 10.044], [6.963, 2.756, 8.521], [8.327, 3.215, 9.311], [9.298, 9.429, 15.218], [1.742, 6.793, 5.591], [4.628, 8.65, 10.484], [8.683, 5.002, 6.969], [9.004, 0.425, 11.25], [7.48, 2.937, 12.284], [5.887, 6.868, 16.348], [5.403, 3.307, 6.564], [3.148, 7.397, 7.768], [1.824, 9.548, 8.092], [3.17, 6.574, 6.363], [3.683, 3.306, 8.541], [4.172, 9.455, 9.158], [6.806, 6.188, 10.502], [3.676, 4.038, 13.352], [7.053, 7.47, 12.848], [3.616, 3.336, 10.193], [4.314, 7.011, 10.362], [0.199, 6.823, 6.113], [8.494, 9.266, 6.685], [4.538, 7.1, 5.634], [6.724, 8.22, 5.114], [3.822, 1.934, 10.982], [9.919, 5.424, 14.724], [7.877, 6.436, 6.748], [0.592, 8.653, 8.679], [1.596, 6.947, 14.7], [10.077, 9.801, 9.162], [9.038, 0.425, 9.634], [10.394, 7.878, 11.387], [7.264, 7.562, 11.249], [7.638, 0.006, 8.923], [10.331, 2.545, 13.858], [6.273, 8.717, 10.658], [3.407, 5.007, 6.615], [8.854, 4.558, 8.542], [0.258, 6.736, 12.504], [5.357, 8.448, 6.052], [5.728, 9.701, 13.577], [4.016, 9.436, 6.394], [9.304, 2.915, 17.975], [8.147, 7.855, 5.903], [7.968, 3.675, 6.283], [6.979, 1.038, 6.576], [7.304, 10.127, 7.397], [5.758, 8.088, 13.67], [5.338, 5.76, 10.0], [4.484, 7.2, 13.329], [4.506, 4.257, 7.53], [0.11, 7.644, 7.515], [5.345, 5.358, 8.444], [10.076, 2.185, 15.382], [3.329, 9.028, 7.842], [9.567, 7.525, 5.135], [6.842, 2.643, 6.911], [7.98, 3.54, 10.838], [0.299, 9.27, 12.105], [3.906, 9.414, 11.648], [9.946, 0.071, 12.518], [6.646, 3.958, 13.239], [10.649, 9.7, 16.048], [4.736, 4.455, 10.721], [10.559, 6.788, 14.205], [8.833, 7.816, 10.959], [6.02, 8.107, 15.271], [11.036, 3.878, 23.679], [3.806, 9.714, 18.348], [9.578, 8.415, 18.453], [11.034, 10.568, 22.154], [5.784, 9.45, 21.867], [3.854, 9.272, 16.363], [5.834, 6.73, 19.526], [5.784, 6.728, 21.668], [5.785, 4.198, 21.858], [7.532, 3.879, 23.677], [4.281, 2.893, 19.247], [9.284, 9.453, 21.861], [5.918, 1.625, 19.474], [7.534, 5.317, 22.148], [11.037, 6.684, 23.619], [11.032, 1.435, 23.631], [7.574, 2.878, 19.963], [2.283, 9.448, 21.862], [11.057, 6.051, 19.976], [5.832, 5.154, 18.174], [2.283, 7.976, 23.251], [4.072, 0.428, 19.987], [3.881, 4.401, 17.783], [9.285, 4.203, 21.865], [0.479, 1.308, 12.861], [2.258, 5.892, 17.685], [3.939, 5.573, 19.926], [7.672, 9.412, 18.415], [5.792, 1.477, 21.67], [9.284, 6.73, 21.665], [4.031, 9.124, 23.681], [7.511, 10.74, 19.978], [6.691, 5.803, 15.526], [2.216, 0.533, 18.082], [7.61, 4.12, 18.29], [2.284, 2.729, 23.256], [9.182, 6.759, 19.539], [5.784, 7.977, 23.254], [2.167, 3.296, 17.921], [9.103, 5.567, 17.953], [11.036, 5.315, 22.148], [4.035, 6.682, 23.623], [2.289, 6.725, 21.665], [11.032, 9.125, 23.678], [4.034, 10.562, 22.153], [10.948, 9.902, 18.062], [7.534, 6.685, 23.622], [7.535, 9.126, 23.68], [9.285, 1.483, 21.67], [2.354, 2.005, 19.495], [2.286, 4.196, 21.861], [9.131, 0.454, 17.994], [4.036, 3.876, 23.678], [4.035, 5.314, 22.148], [9.283, 7.98, 23.25], [5.786, 2.731, 23.252], [4.037, 1.434, 23.622], [9.385, 1.773, 19.649], [2.28, 1.476, 21.673], [7.55, 5.514, 20.015], [7.455, 8.036, 19.859], [7.534, 10.568, 22.155], [2.568, 2.596, 12.675], [10.878, 10.653, 19.976], [7.95, 9.742, 16.102], [9.285, 2.73, 23.256], [4.195, 8.042, 19.399], [11.074, 2.771, 19.934], [7.539, 1.436, 23.63], [9.096, 10.356, 13.86], [1.061, 3.568, 13.65], [2.382, 6.803, 19.51], [5.167, 2.963, 14.543], [7.994, 3.738, 16.106], [1.967, 8.429, 18.203], [4.332, 6.459, 16.498], [9.486, 7.938, 14.572], [4.333, 3.574, 16.12], [4.976, 0.538, 12.26], [7.976, 4.826, 14.568], [8.912, 2.946, 13.148], [3.889, 1.463, 13.654], [2.868, 5.946, 12.564], [8.145, 1.786, 16.405], [6.462, 7.636, 17.67], [5.746, 10.166, 15.689], [6.633, 1.618, 12.077], [10.803, 4.226, 16.909], [2.703, 7.551, 16.343], [5.779, 10.347, 17.943], [6.664, 2.316, 17.757], [6.39, 1.451, 15.222]]}, "run_times": ["melt and quench of 2 cells with the learned potential PET-MAD, 64 runs (164 atoms): 1,986 to 5,424 s each on 4 vCPUs (AMD EPYC, Intel Xeon).", "r²SCAN relaxation, 128 runs (164 atoms): 110 to 802 s each on 16 vCPUs (AMD EPYC, Intel Xeon).", "HSE06 single point, 4 runs (164 atoms): 373 to 626 s each on 16 vCPUs (AMD EPYC, Intel Xeon)."]}